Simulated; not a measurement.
{"formula": "C16H28Mg3N2O24", "space_group": "P-1", "property": "electric field gradients and quadrupole couplings", "method": {"name": "r²SCAN+rVV10", "program": "dft", "known_error": "In our tests on 74 crystals, 83 quadrupole couplings of various elements lay typically 10% from the measured ones, and within 25% four times in five, though small ones can be far off."}, "notes": ["The gradients are for atoms at rest. Vzz is the tensor's principal value of largest size. A coupling is the size of eQVzz/h, for the isotope's tabulated quadrupole moment Q (Stone, IAEA, INDC(NDS)-0833, 2021). A site's number counts its element's sites in the structure's order.", "Our tests had no ²H, and no ¹⁴N in a molecule. Where water or a CH₃, NH₃ or NH₄ group turns, a measured coupling is an average, and can be far smaller.", "The remaining notes are on the crystal's structure and ground state.", "The gap in r²SCAN+rVV10 is typically 20 to 30% too narrow, by our tests."], "caution": "Some of these results are doubtful; see the notes after them.", "values": {"sites": {"N": {"Vzz_1e21_V_per_m2": -9.01, "asymmetry": 0.32, "Vzz_axis": "at 60° to its shortest bond (to C)", "isotope": "14N", "quadrupole_coupling_size_MHz": 4.45, "highest_NQR_line_MHz": 3.69}, "H1": {"Vzz_1e21_V_per_m2": 3.89, "asymmetry": 0.11, "isotope": "2H", "quadrupole_coupling_size_MHz": 0.269, "highest_NQR_line_MHz": 0.209}, "H2": {"Vzz_1e21_V_per_m2": 2.93, "asymmetry": 0.12, "isotope": "2H", "quadrupole_coupling_size_MHz": 0.202, "highest_NQR_line_MHz": 0.158}, "H3": {"Vzz_1e21_V_per_m2": 3.47, "asymmetry": 0.13, "isotope": "2H", "quadrupole_coupling_size_MHz": 0.24, "highest_NQR_line_MHz": 0.188}, "H4": {"Vzz_1e21_V_per_m2": 3.39, "asymmetry": 0.11, "isotope": "2H", "quadrupole_coupling_size_MHz": 0.234, "highest_NQR_line_MHz": 0.182}, "H5": {"Vzz_1e21_V_per_m2": 3.18, "asymmetry": 0.14, "isotope": "2H", "quadrupole_coupling_size_MHz": 0.22, "highest_NQR_line_MHz": 0.172}, "H6": {"Vzz_1e21_V_per_m2": 3.4, "asymmetry": 0.14, "isotope": "2H", "quadrupole_coupling_size_MHz": 0.235, "highest_NQR_line_MHz": 0.185}, "H7": {"Vzz_1e21_V_per_m2": 3.26, "asymmetry": 0.14, "isotope": "2H", "quadrupole_coupling_size_MHz": 0.225, "highest_NQR_line_MHz": 0.176}, "H8": {"Vzz_1e21_V_per_m2": 3.39, "asymmetry": 0.14, "isotope": "2H", "quadrupole_coupling_size_MHz": 0.234, "highest_NQR_line_MHz": 0.184}, "H9": {"Vzz_1e21_V_per_m2": 2.85, "asymmetry": 0.04, "isotope": "2H", "quadrupole_coupling_size_MHz": 0.197, "highest_NQR_line_MHz": 0.15}, "H10": {"Vzz_1e21_V_per_m2": 3.5, "asymmetry": 0.13, "isotope": "2H", "quadrupole_coupling_size_MHz": 0.242, "highest_NQR_line_MHz": 0.189}, "H11": {"Vzz_1e21_V_per_m2": 2.74, "asymmetry": 0.04, "isotope": "2H", "quadrupole_coupling_size_MHz": 0.189, "highest_NQR_line_MHz": 0.144}, "H12": {"Vzz_1e21_V_per_m2": 4.05, "asymmetry": 0.12, "isotope": "2H", "quadrupole_coupling_size_MHz": 0.28, "highest_NQR_line_MHz": 0.218}, "H13": {"Vzz_1e21_V_per_m2": 3.24, "asymmetry": 0.15, "isotope": "2H", "quadrupole_coupling_size_MHz": 0.224, "highest_NQR_line_MHz": 0.176}, "H14": {"Vzz_1e21_V_per_m2": 3.87, "asymmetry": 0.13, "isotope": "2H", "quadrupole_coupling_size_MHz": 0.268, "highest_NQR_line_MHz": 0.209}, "Mg1": {"Vzz_1e21_V_per_m2": 0.32, "asymmetry": 0.76, "isotope": "25Mg", "quadrupole_coupling_size_MHz": 1.56, "highest_NQR_line_MHz": 0.43}, "Mg2": {"Vzz_1e21_V_per_m2": 1.1, "asymmetry": 0.08, "isotope": "25Mg", "quadrupole_coupling_size_MHz": 5.29, "highest_NQR_line_MHz": 1.58}, "C1": {"Vzz_1e21_V_per_m2": 3.58, "asymmetry": 0.21}, "C2": {"Vzz_1e21_V_per_m2": 2.54, "asymmetry": 0.66}, "C3": {"Vzz_1e21_V_per_m2": 3.64, "asymmetry": 0.21}, "C4": {"Vzz_1e21_V_per_m2": 3.59, "asymmetry": 0.09}, "C5": {"Vzz_1e21_V_per_m2": 2.75, "asymmetry": 0.66}, "C6": {"Vzz_1e21_V_per_m2": 3.14, "asymmetry": 0.34}, "C7": {"Vzz_1e21_V_per_m2": 4.02, "asymmetry": 0.23}, "C8": {"Vzz_1e21_V_per_m2": 3.83, "asymmetry": 0.29}, "O1": {"Vzz_1e21_V_per_m2": -12.2, "asymmetry": 0.82, "isotope": "17O", "quadrupole_coupling_size_MHz": 7.58, "highest_NQR_line_MHz": 2.07}, "O2": {"Vzz_1e21_V_per_m2": -13.7, "asymmetry": 0.78, "isotope": "17O", "quadrupole_coupling_size_MHz": 8.51, "highest_NQR_line_MHz": 2.33}, "O3": {"Vzz_1e21_V_per_m2": -13.8, "asymmetry": 0.83, "isotope": "17O", "quadrupole_coupling_size_MHz": 8.56, "highest_NQR_line_MHz": 2.33}, "O4": {"Vzz_1e21_V_per_m2": -12.9, "asymmetry": 0.74, "isotope": "17O", "quadrupole_coupling_size_MHz": 8.02, "highest_NQR_line_MHz": 2.21}, "O5": {"Vzz_1e21_V_per_m2": -12.4, "asymmetry": 0.51, "isotope": "17O", "quadrupole_coupling_size_MHz": 7.65, "highest_NQR_line_MHz": 2.19}, "O6": {"Vzz_1e21_V_per_m2": -11.9, "asymmetry": 0.69, "isotope": "17O", "quadrupole_coupling_size_MHz": 7.38, "highest_NQR_line_MHz": 2.06}, "O7": {"Vzz_1e21_V_per_m2": -13.1, "asymmetry": 0.52, "isotope": "17O", "quadrupole_coupling_size_MHz": 8.13, "highest_NQR_line_MHz": 2.33}, "O8": {"Vzz_1e21_V_per_m2": -11.9, "asymmetry": 0.62, "isotope": "17O", "quadrupole_coupling_size_MHz": 7.38, "highest_NQR_line_MHz": 2.08}, "O9": {"Vzz_1e21_V_per_m2": -11.8, "asymmetry": 0.65, "isotope": "17O", "quadrupole_coupling_size_MHz": 7.3, "highest_NQR_line_MHz": 2.05}, "O10": {"Vzz_1e21_V_per_m2": -14.3, "asymmetry": 0.8, "isotope": "17O", "quadrupole_coupling_size_MHz": 8.83, "highest_NQR_line_MHz": 2.42}, "O11": {"Vzz_1e21_V_per_m2": -11.7, "asymmetry": 0.74, "isotope": "17O", "quadrupole_coupling_size_MHz": 7.21, "highest_NQR_line_MHz": 1.99}, "O12": {"Vzz_1e21_V_per_m2": -14.9, "asymmetry": 0.78, "isotope": "17O", "quadrupole_coupling_size_MHz": 9.2, "highest_NQR_line_MHz": 2.52}}}, "structure": {"cell": {"a": 7.123, "b": 8.899, "c": 10.916, "alpha": 74.49, "beta": 74.66, "gamma": 78.29}, "sites": [["N", "2i", 0.2807, 0.3795, 0.3238], ["H", "2i", 0.041, 0.0025, 0.7494], ["H", "2i", 0.0664, 0.7412, 0.7033], ["H", "2i", 0.0886, 0.6865, 0.995], ["H", "2i", 0.0908, 0.8644, 0.5704], ["H", "2i", 0.1093, 0.1566, 0.7581], ["H", "2i", 0.1233, 0.2495, 0.036], ["H", "2i", 0.2401, 0.5396, 0.8403], ["H", "2i", 0.2255, 0.4818, 0.7201], ["H", "2i", 0.2861, 0.6026, 0.5256], ["H", "2i", 0.3419, 0.9578, 0.0557], ["H", "2i", 0.3412, 0.7226, 0.1096], ["H", "2i", 0.355, 0.7921, 0.6929], ["H", "2i", 0.349, 0.9739, 0.6295], ["H", "2i", 0.3962, 0.986, 0.9015], ["Mg", "1a", 0, 0, 0], ["Mg", "2i", 0.294, 0.1367, 0.3227], ["C", "2i", 0.2538, 0.2831, 0.5517], ["C", "2i", 0.2766, 0.4185, 0.434], ["C", "2i", 0.2877, 0.4244, 0.0984], ["C", "2i", 0.2912, 0.5709, 0.4357], ["C", "2i", 0.2998, 0.4862, 0.2116], ["C", "2i", 0.3163, 0.6827, 0.318], ["C", "2i", 0.3224, 0.64, 0.2032], ["C", "2i", 0.3271, 0.8484, 0.3182], ["O", "2i", 0.007, 0.8454, 0.6587], ["O", "2i", 0.0185, 0.2251, 0.0047], ["O", "2i", 0.0221, 0.0764, 0.8043], ["O", "2i", 0.2228, 0.5769, 0.7501], ["O", "2i", 0.2369, 0.3077, 0.6622], ["O", "2i", 0.2514, 0.1514, 0.5286], ["O", "2i", 0.2699, 0.5219, 0.9942], ["O", "2i", 0.2795, 0.8907, 0.4253], ["O", "2i", 0.2894, 0.2773, 0.1213], ["O", "2i", 0.2979, 0.9524, 0.9797], ["O", "2i", 0.3775, 0.9471, 0.2127], ["O", "2i", 0.4087, 0.885, 0.6896]], "relaxed_in": "r²SCAN+rVV10", "starting_structure": "a measured one from the Crystallography Open Database"}, "ground_state": {"method": "r²SCAN+rVV10", "program": "dft", "energy_above_hull_meV_per_atom": 93, "magnetic_order": "none"}, "notes_on_the_results": {"notes": ["By Löwdin's projections, N's p orbital along the axis of Vzz holds 1.62 electrons, and the two across it 1.17 each on average. These counts move charge from anions to cations, so they compare only between sites with like neighbours, and to about 0.03 electron. In our tests such counts followed large changes of a gradient, but not always those of about 10%.", "Where the asymmetry is near 1, Vzz's sign and axis say little."]}, "run_times": {"this_property": ["r²SCAN+rVV10 single point with electric field gradients (73 atoms, 72 k-points): 38 s on 16 vCPUs (AMD EPYC).", "r²SCAN+rVV10 single point (73 atoms, 72 k-points): 59 s on 16 vCPUs (AMD EPYC).", "Together these used 26 vCPU-minutes."]}}